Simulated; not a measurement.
{"formula": "Rb4Ag2BiSb", "space_group": "Amm2", "property": "band gap", "method": {"name": "HSE06, without phonons or spin–orbit coupling, but for the values that name the coupling", "program": "dft", "known_error": "In our tests on 56 compounds of Tl, Pb or Bi, HSE06 without spin–orbit coupling missed the measured gap by 0.5 eV on average, and was usually too wide."}, "notes": ["The change that spin–orbit coupling makes to the gap is from HSE06 made self-consistent with it.", "In our tests on 16 gaps under 4 eV, HSE06 with the coupling was 0.2 eV narrower than measured on average, and it can be 1 eV narrower in an ionic crystal.", "Coordinates of k are in the reciprocal axes of the conventional cell."], "values": {"band_gap_eV": 1.6, "gap_type": "indirect", "valence_top_at": "zone-boundary point k = (0, 1, 0)", "conduction_bottom_at": "Γ", "least_direct_gap_eV": 1.67, "least_direct_gap_at": "Γ", "band_gap_with_spin_orbit_eV": 1.35, "least_direct_gap_with_spin_orbit_eV": 1.5}, "structure": {"cell": {"a": 6.504, "b": 10.967, "c": 8.444}, "sites": [["Rb", "4d", 0, 0.1683, 0], ["Rb", "4e", 0.5, 0.1722, 0.304], ["Ag", "4c", 0.2562, 0, 0.6583], ["Bi", "2a", 0, 0, 0.3964], ["Sb", "2b", 0.5, 0, 0.9164]], "relaxed_in": "r²SCAN+rVV10", "starting_structure": "a calculated one from the Open Quantum Materials Database"}, "ground_state": {"method": "r²SCAN+rVV10", "program": "dft", "energy_above_hull_meV_per_atom": 0, "band_gap_eV": 1.39, "band_gap_with_spin_orbit_eV": 1.19, "magnetic_order": "none"}, "run_times": {"this_property": ["HSE06 single point with band energies, 2 runs (8 atoms): 12 s (3×3×3 k-mesh, bands at 2 k-points) and 23 s (60 k-points, bands at 4 k-points) on 16 vCPUs (AMD EPYC).", "HSE06+SOC single point with band energies (8 atoms, 3×3×3 k-mesh, bands at 2 k-points): 2.8 min on 16 vCPUs (Intel Xeon).", "Together these used 54 vCPU-minutes."]}}